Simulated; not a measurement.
{"formula": "Nb3Ir", "space_group": "Pm-3n", "property": "sound speeds, the Debye temperature, and rough estimates of the thermal conductivity", "method": {"name": "Christoffel's equation for sound, starting from the crystal as relaxed in vdW-DF3-opt2", "program": "VASP 6.6.1", "run_in": "vdW-DF3-opt2", "by_quantity": ["Debye temperature, longitudinal speed of sound, transverse speed of sound: vdW-DF3-opt2, from the elastic constants"], "in_general": "The elastic constants, from strained cells in the ground state's own method, give the speeds and the Debye temperature. Cahill's model gives the conductivity of a glass, and Slack's formula a rough one for the crystal, with no scattering calculated and the anharmonicity guessed from Poisson's ratio. In our test on 51 measured crystals, with r²SCAN's elastic constants, Slack's was typically off by a factor of 2.6, either way. The ground state's own program gives the stresses. Our own scripts fit the elastic constants to them, and apply the published formulas."}, "values": {"longitudinal_sound_speed_of_a_polycrystal_in_km/s": 5.67, "shear_sound_speed_of_a_polycrystal_in_km/s": 3.0, "Debye_mean_of_the_sound_speeds_in_km/s": 3.32, "highest_sound_speed_in_any_direction_in_km/s": 6.19, "lowest_sound_speed_in_any_direction_in_km/s": 2.61, "acoustic_impedance_of_a_polycrystal_in_MRayl": 65.5, "Debye_temperature_from_the_elastic_constants_in_K": 385, "least_lattice_thermal_conductivity_at_300_K_by_Cahill's_model_in_W/(m_K)": 0.88, "lattice_thermal_conductivity_at_300_K_by_Slack's_formula_in_W/(m_K)": null}, "structure": {"cell": {"a": 5.136}, "sites": [["Nb", "6c", 0.25, 0, 0.5], ["Ir", "2a", 0, 0, 0]], "relaxed_in": "vdW-DF3-opt2", "starting_structure": "a measured one from the Crystallography Open Database"}, "notes_on_the_results": {"notes": ["Sound, from the elastic constants by VASP's vdW-DF3-opt2: in a polycrystal 5.67 km/s lengthwise and 3.00 in shear, from a bulk modulus of 232 GPa, a shear modulus of 104 GPa and a density of 11.55 g/cm³. Its acoustic impedance is 65.5 MRayl.", "The three waves' speeds in km/s are 6.19, 2.61 and 2.61 along a. Over all directions they range from 2.61 to 6.19.", "Debye temperature: 385 K, from a mean speed of 3.32 km/s, which is over the single crystal's directions and weights the slowest waves most.", "Cahill's model gives 0.88 W/(m K) at 300 K for the conductivity that its lattice would have as a glass, which is roughly the least that it could have.", "In vdW-DF3-opt2 it is a metal, whose electrons carry and scatter heat, so Slack's estimate is left out."]}, "run_times": {"this_calculation": ["The learned potential PET-OMat, finite-difference Hessian to precondition DFT's relaxation, 2 runs (8 atoms): 7 s each on 4 vCPUs (Intel Xeon).", "VASP, vdW-DF3-opt2 relaxation in a fixed cell for the elastic constants, 2 runs (8 atoms, 13×13×13 k-mesh): 15 min (3 steps) and 31 min (5 steps) on 16 vCPUs (Intel Xeon).", "Together these used 12 vCPU-hours."]}}